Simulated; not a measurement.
{"formula": "CrRh3", "space_group": "Pm-3m", "property": "relaxed structure and formation energy", "method": {"name": "r²SCAN", "program": "dft", "known_error": "On magnetic metals in our tests, it missed measured formation enthalpies by 0.08 eV per atom and volumes by 2% on average."}, "notes": ["A learned potential took the relaxation's first steps, and DFT finished it. No distortion of lower symmetry was looked for, except any that an order of spins or orbitals brings, so the crystal may be unstable against one.", "The hull is built from a list of measured and predicted phases of these elements, in the same method. Most of those were relaxed by a learned potential and then loosely by DFT, which in a few left the potential's cell as it was.", "In our tests the cohesive energies of 22 transition metals missed by 0.4 eV per atom on average, and a compound carries its elements' errors in proportion.", "The states at the Fermi level are averaged over about 0.1 eV.", "The formation energy is relative to antiferromagnetic bcc Cr and fcc Rh.", "r²SCAN puts the magnetic metals Cr, Fe and Co too low in energy beside many of their compounds, so one that has been made can seem unstable, most of all where that element is among its competing phases. In our tests, the formation energies of CoSb, Co₂P, Zr₂Co, HfCo₂, FeGe, FeSi and Cr₃Si lay about 0.1 to 0.2 eV per atom above measured ones, but those of Pt's alloys with Cr or Fe (CrPt₃, FePt, FePt₃ and Fe₃Pt) lay about as far below.", "r²SCAN can give a metal moments that are too large, or that the real one lacks, and can choose the wrong order."], "structure": {"cell": {"a": 3.784}, "sites": [["Cr", "1a", 0, 0, 0], ["Rh", "3c", 0, 0.5, 0.5]], "relaxed_in": "r²SCAN", "before_relaxation": {"source": "a calculated one from the Materials Project", "space_group": "Pm-3m", "cell": {"a": 3.791}, "sites": [["Cr", "1a", 0, 0, 0], ["Rh", "3c", 0, 0.5, 0.5]]}}, "values": {"formation_energy_eV_per_atom": -0.155, "energy_above_hull_meV_per_atom": 0, "cohesive_energy_eV_per_atom": 5.11, "band_gap_eV": 0.0, "states_at_fermi_level_per_eV_per_atom": 0.95, "unenhanced_sommerfeld_coefficient_mJ_per_K2_per_mol_of_atoms": 2.23, "density_g_per_cm3": 11.05, "volume_Å3_per_atom": 13.55, "magnetic_order": "antiferromagnetic", "kind_of_order_is_decided_in_this_method": true, "net_moment_μB_per_formula_unit": 0.0, "dimensions_of_bonding": 3, "is_polar": false, "nearest_neighbours_Å": {"Cr–Rh": 2.68}, "neighbours": {"Cr": "12 Rh at 2.68 Å [cuboctahedron]", "Rh": "4 Cr at 2.68 Å and 8 Rh at 2.68 Å [cuboctahedron]"}, "shortest_distances_of_other_pairs_Å": {"Cr–Cr": 3.78}, "lowest_mixture_of_other_formulas": [{"formula": "Cr3Rh7", "space_group": "C2/m", "share_of_atoms": 0.625, "formation_energy_eV_per_atom": -0.143, "structure_is_from": "Alexandria"}, {"formula": "CrRh5", "space_group": "Cmmm", "share_of_atoms": 0.375, "formation_energy_eV_per_atom": -0.102, "structure_is_from": "Alexandria"}], "energy_above_that_mixture_meV_per_atom": -27}, "notes_on_the_results": {"notes": ["An estimate puts this formula's other structure higher. It rests on a stored DFT result in the DFT code's r²SCAN. The nearest is in space group P6_3/mmc, and is estimated to lie about 30 meV per atom higher.", "The relaxed crystal is itself among the listed phases, one from the Materials Project, and the Materials Project or the COD lists a sample in its space group."]}, "run_times": {"relaxation_and_ground_state": ["r²SCAN single point, 8 runs: from 2 s (4 atoms, 864 k-points, light settings) to 13 s (8 atoms, 432 k-points, spin-polarised, light settings) on 4 vCPUs (AMD EPYC), summing to 50 s.", "r²SCAN relaxation (4 atoms, 686 k-points, spin-polarised, 4 steps): 12 s on 4 vCPUs (AMD EPYC).", "r²SCAN relaxation (4 atoms, 4,000 k-points, spin-polarised, 4 steps): 28 s on 16 vCPUs (AMD EPYC).", "r²SCAN single point with band energies (8 atoms, 9×9×9 k-mesh, bands at 72 k-points, spin-polarised): 11 s on 4 vCPUs (AMD EPYC).", "Together these used 12 vCPU-minutes."]}}